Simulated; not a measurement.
{"formula": "CaCu2AlSi", "space_group": "Imm2", "property": "orbital make-up of the electronic states", "method": {"name": "r²SCAN, with Löwdin's projections of the states", "program": "our DFT code", "known_error": "In our tests on 61 crystals, our DFT code and VASP agreed within 0.05 eV on a centre and 1 point on a share nine times in ten, but another choice of orbitals often changes a share by 10 to 60% of itself, and typically moves a centre by 0.1 eV, or by 0.3 for an early metal's d and 0.7 for a metal's p."}, "notes": ["Our DFT code projects the states on free atoms' orbitals, made orthogonal by Löwdin's method, and our own script averages over energy, so counts and shares are approximate.", "A shell's centre is the mean energy of the middle 80% of its filled states, over all its element's atoms, and its marks are the means around their 10% and 90% points. Its count includes its share of the bonds, so a formally empty shell has one too.", "Energies are from the Fermi level, and states are counted down to −12 eV, or −17 for Al 3p and Si 3p. A shell may have gaps between its marks, so its centre is a mean and needn't be a level. Weight in a distant band can pull a mark far out, and the centre too.", "Densities of states are of both spins, and are converged to about 5%, except beside narrow peaks and in dips. Those at the Fermi level are averaged over about 0.1 eV, so beside a steep edge they take in its tail.", "The rest of the states lies in shells that aren't named, such as most elements' outer s, or in no orbital, as between the atoms. Most metals' empty p shells aren't projected on, so their neighbours' counts and shares take in part of that weight.", "The empty d shell of Ca is projected on for the shares, and not for the counts.", "The d shell of Ca is wide enough to take in part of the neighbours' states, so its weight at the Fermi level can be too high."], "structure": {"cell": {"a": 4, "b": 4.016, "c": 10.533}, "sites": [["Ca", "2a", 0, 0, 0], ["Cu", "2a", 0, 0, 0.3891], ["Cu", "2b", 0, 0.5, 0.7383], ["Al", "2b", 0, 0.5, 0.2532], ["Si", "2a", 0, 0, 0.6112]], "relaxed_in": "r²SCAN", "starting_structure": "a calculated one from the Alexandria database"}, "values": {"filled_shells": {"Cu 3d": {"electrons_per_atom": 9.8, "centre_eV": -3.24, "lower_mark_eV": -4.0, "upper_mark_eV": -2.2}, "Al 3p": {"electrons_per_atom": 2.6, "centre_eV": -3.27, "lower_mark_eV": -7.8, "upper_mark_eV": -0.6}, "Si 3p": {"electrons_per_atom": 3.5, "centre_eV": -2.95, "lower_mark_eV": -5.8, "upper_mark_eV": -0.5}}, "states_at_the_fermi_level_per_eV_per_atom": 0.37, "mean_states_per_eV_per_atom_in_ranges_from_the_fermi_level": {"−1.5 to 0 eV": 0.45, "−0.3 to 0 eV": 0.43, "0 to 0.3 eV": 0.34, "0 to 1.5 eV": 0.27}, "shares_at_the_fermi_level_percent": {"Si 3p": 25, "Ca 3d": 20, "Al 3p": 17, "Cu 3d": 12, "the rest": 26}, "states_at_the_fermi_level_per_eV_per_atom_of_its_element": {"Ca 3d": 0.38, "Cu 3d": 0.11, "Al 3p": 0.32, "Si 3p": 0.46}}, "ground_state": {"method": "r²SCAN", "program": "our DFT code", "energy_above_hull_meV_per_atom": 69, "magnetic_order": "none"}, "notes_on_the_results": {"notes": ["Within 1.5 eV of the Fermi level the density of states, per eV and atom and averaged over about 0.1 eV, is highest (0.56) at the lower end of that range. Within 1.5 eV of the Fermi level it is lowest (0.20) at the upper end of that range."]}, "run_times": {"this_property": ["Our DFT code, r²SCAN single point with density of states, 2 runs (5 atoms, 10×10×10 k-mesh, 18×18×18 k-mesh for the density of states): 20 to 24 s each on 16 vCPUs (AMD EPYC).", "Of these, the runs added for the analysis of the shells (methods run: r²SCAN) used 6.4 vCPU-minutes.", "Of these, the runs added for the analysis of the Fermi level (methods run: r²SCAN) used 5.3 vCPU-minutes.", "A calculation may also rest on runs that weren't added for it."]}}